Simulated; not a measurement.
{"formula": "CsRb2UCl6", "space_group": "P2_1/c", "property": "relaxed structure and formation energy", "method": {"name": "r²SCAN+U (U = 1 eV on uranium)", "program": "dft", "known_error": "On oxides and halides of Ce and uranium in our tests, it missed measured formation enthalpies by 0.04 eV per atom on average."}, "notes": ["A learned potential took the relaxation's first steps, and DFT finished it. No distortion of lower symmetry was looked for, except any that an order of spins or orbitals brings, so the crystal may be unstable against one.", "The values with spin–orbit coupling rest on a further run, with no atom moved and the spins started along c. All the others leave it out.", "The hull is built from a list of measured and predicted phases of these elements, in the same method. Most of those were relaxed by a learned potential and then loosely by DFT, which in a few left the potential's cell as it was.", "The energies of the metals with a U, and of O₂, F₂ and Cl₂, each have a shift that is fitted to measured formation enthalpies.", "A label such as Cl1 counts that element's sites, in the structure's order.", "The formation energy is relative to bcc Cs, bcc Rb, uranium's fitted energy and Cl₂'s fitted energy.", "Our list of phases has no other structure of this formula, so none was compared.", "The moments on uranium are the spins alone, without the orbital moment, which opposes the spin and is usually as large or larger. The real moments on uranium, and their order, may be quite different, or they may vanish.", "Uranium has no stable isotope, so this crystal is radioactive.", "The formation energy isn't corrected for spin–orbit coupling.", "In our tests on UO₂, CeO₂ and CeF₃, the gap in r²SCAN+U was about 1 to 3 eV too narrow (against the measured gaps in Chen and Kaltsoyannis, J. Phys. Chem. C 126, 11426, 2022; Lukens et al., Chemical Science, 2023; and Itoh et al., Journal of Luminescence, 2009).", "With spin–orbit coupling a gap in r²SCAN+U is usually too narrow, so it needn't be nearer the real one than the gap without.", "r²SCAN+U can choose the wrong magnetic order, or give one to a crystal that really has none."], "caution": "Some of these results are doubtful; see the notes after them.", "values": {"formation_energy_eV_per_atom": -2.274, "energy_above_hull_meV_per_atom": 27, "band_gap_eV": 2.41, "gap_is_direct": true, "least_direct_gap_eV": 2.41, "density_g_per_cm3": 3.33, "volume_Å3_per_atom": 37.59, "magnetic_order": "ferromagnetic", "kind_of_order_is_decided_in_this_method": false, "net_moment_μB_per_formula_unit": 3.0, "band_gap_with_spin_orbit_eV": 2.15, "dimensions_of_bonding": 3, "is_polar": false, "nearest_neighbours_Å": {"U–Cl": 2.76, "Rb–Cl": 3.29, "Cs–Cl": 3.33}, "neighbours": {"Cs": "6 Cl (2 at 3.33, 2 at 3.45 and 2 at 3.54 Å) [CsCl₆ octahedron, angles 75 to 105°]", "Rb": "7 Cl at 3.29 to 3.89 Å [1 more Cl at 4.67 Å]", "U": "6 Cl (2 at 2.76, 2 at 2.77 and 2 at 2.80 Å) [UCl₆ octahedron]", "Cl1": "1 U at 2.76 Å, 3 Rb (1 at 3.29, 1 at 3.58 and 1 at 3.89 Å) and 1 Cs at 3.33 Å", "Cl2": "1 U at 2.80 Å, 2 Rb at 3.36 and 3.43 Å and 1 Cs at 3.54 Å", "Cl3": "1 U at 2.77 Å, 2 Rb at 3.29 Å and 1 Cs at 3.45 Å"}, "lowest_mixture_of_other_formulas": [{"formula": "Rb2UCl5", "space_group": "Pnma", "share_of_atoms": 0.533, "formation_energy_eV_per_atom": -2.313, "structure_is_from": "the Materials Project"}, {"formula": "Cs3UCl6", "space_group": "C2/c", "share_of_atoms": 0.333, "formation_energy_eV_per_atom": -2.317, "structure_is_by_analogy": true}, {"formula": "RbCl", "space_group": "Fm-3m", "share_of_atoms": 0.133, "formation_energy_eV_per_atom": -2.213, "structure_is_from": "the Materials Project"}], "energy_above_that_mixture_meV_per_atom": 27}, "structure": {"cell": {"a": 7.883, "b": 8.578, "c": 13.21, "beta": 122.69}, "sites": [["Cs", "2a", 0, 0, 0], ["Rb", "4e", 0.2059, 0.0668, 0.7316], ["U", "2d", 0.5, 0, 0.5], ["Cl", "4e", 0.1657, 0.1652, 0.4558], ["Cl", "4e", 0.2465, 0.7407, 0.4009], ["Cl", "4e", 0.4216, 0.0897, 0.2769]], "relaxed_in": "r²SCAN+U (U = 1 eV on uranium)", "before_relaxation": {"source": "a calculated one from the Alexandria database", "space_group": "P2_1/c", "cell": {"a": 7.996, "b": 8.501, "c": 13.851, "beta": 124.26}, "sites": [["Cs", "2a", 0, 0, 0], ["Rb", "4e", 0.2156, 0.0684, 0.7422], ["U", "2d", 0.5, 0, 0.5], ["Cl", "4e", 0.1633, 0.1727, 0.4405], ["Cl", "4e", 0.2542, 0.7346, 0.4126], ["Cl", "4e", 0.4211, 0.0719, 0.2826]]}}, "notes_on_the_results": {"notes": ["The magnetic order is undecided, since the lowest states are too close to rank with confidence. The spins lie 7.9 Å or more apart and hardly couple, so they would be paramagnetic at all but the lowest temperatures.", "Occupations of the f shells' natural orbitals, out of 1 for each spin, with U = 1 eV on uranium: U, majority 1.00 × 3, 0.04 × 3, 0.00 and minority 0.04 × 2, 0.03, 0.01 × 3, 0.00. These 5f orbitals are found without spin–orbit coupling, which would mix them, so the real states are combinations of them.", "The electrons with a U may settle in several states, and this is the lowest that a search found in this cell.", "The band gap is direct, at Γ. Both edges of the gap belong to the majority spin."]}, "run_times": {"relaxation_and_ground_state": ["The learned potential PET-OMat, first guess at the structure, which DFT may not use (20 atoms): 11 s on 4 vCPUs (AMD EPYC).", "r²SCAN+U single point, 10 runs (spin-polarised): from 29 s to 4.4 min (both of those: 20 atoms, 18 k-points) on 16 vCPUs, summing to 11 min.", "r²SCAN+U single point, 4 runs (20 atoms, light settings): from 57 s (8 k-points, spin-polarised) to 2.1 min (12 k-points, spin-polarised) on 4 vCPUs (Intel Xeon), summing to 6.3 min.", "r²SCAN+U search for the lowest filling of the orbitals, 2 runs (20 atoms, 4 k-points, spin-polarised, light settings): 58 to 65 s each on 4 vCPUs.", "r²SCAN+U relaxation, 3 runs (20 atoms, spin-polarised): from 2.4 min (60 k-points, 2 steps) to 15 min (18 k-points, 16 steps) on 16 vCPUs (Intel Xeon), summing to 22 min.", "r²SCAN+U single point with band energies, 3 runs (20 atoms, spin-polarised): from 40 s (12 k-points, bands at 15 k-points) to 1.9 min (60 k-points, bands at 31 k-points) on 16 vCPUs (Intel Xeon), summing to 4.3 min.", "r²SCAN+U+SOC single point with band energies, 2 runs (20 atoms, 12 k-points): 4.9 min (bands at 15 k-points) and 28 min (with a search for the band edges over many further k-points) on 16 vCPUs (Intel Xeon).", "Together these used 19 vCPU-hours."]}}